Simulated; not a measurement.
{"formula": "C5H4BaN2O5", "space_group": "P-1", "property": "Bader charges", "method": {"name": "r²SCAN+rVV10, with Bader's analysis of the density", "program": "our DFT code", "known_error": "In our tests on over 100 crystals, our DFT code's and VASP's mean charges of an element differed by 0.01 e in the median, and by about 0.3 e at most, in perchlorates, where our DFT code's match a calculation with all the electrons."}, "notes": ["Sites are numbered by element in the order of the structure's list, and are given only where an element's atoms differ by 0.05 e or more.", "A Bader charge is not an oxidation state: in a salt it's usually smaller, and in an alloy it also counts how the atoms share the space.", "Our own script averages the atoms' charges, and gives any maximum of the density on a bond between two like atoms of a non-metal or metalloid to those atoms.", "The remaining notes are on the crystal's structure and ground state.", "The gap in r²SCAN+rVV10 is typically 20 to 30% too narrow, by our tests."], "values": {"mean_charges_e": {"Ba": 1.7, "C": 0.88, "O": -1.29, "N": -0.77, "H": 0.47}, "charges_of_unlike_sites_e": {"C1": 1.73, "C2": 1.78, "C3": 0.49, "C4": -0.01, "C5": 0.41, "C6": -0.02, "C7": 0.48, "C8": 0.42, "C9": 1.78, "C10": 1.75, "O1": -1.29, "O2": -1.3, "O3": -1.3, "O4": -1.29, "O5": -1.25, "O6": -1.3, "O7": -1.3, "O8": -1.29, "O9": -1.29, "O10": -1.27, "N1": -0.84, "N2": -0.72, "N3": -0.69, "N4": -0.83, "H1": 0.53, "H2": 0.09, "H3": 0.63, "H4": 0.61, "H5": 0.11, "H6": 0.54, "H7": 0.61, "H8": 0.64}, "mean_basin_volumes_Å3": {"Ba": 24.1, "C": 7.4, "O": 15.9, "N": 13.3, "H": 3.2}}, "structure": {"cell": {"a": 6.972, "b": 9.753, "c": 11.356, "alpha": 75.06, "beta": 74.82, "gamma": 86.28}, "sites": [["Ba", "2i", 0.1177, 0.3195, 0.1549], ["Ba", "2i", 0.3838, 0.5575, 0.3526], ["C", "2i", 0.0509, 0.2573, 0.4933], ["C", "2i", 0.1525, 0.6711, 0.0816], ["C", "2i", 0.1665, 0.1268, 0.4859], ["C", "2i", 0.1809, 0.0125, 0.5862], ["C", "2i", 0.1907, 0.8257, 0.0502], ["C", "2i", 0.2653, 0.9218, 0.9363], ["C", "2i", 0.2773, 0.0503, 0.9679], ["C", "2i", 0.2928, 0.9133, 0.5307], ["C", "2i", 0.3488, 0.7695, 0.5928], ["C", "2i", 0.3604, 0.1871, 0.881], ["O", "2i", 0.0612, 0.7368, 0.4013], ["O", "2i", 0.0698, 0.3562, 0.3933], ["O", "2i", 0.1344, 0.6168, 0.9957], ["O", "2i", 0.1421, 0.6018, 0.1931], ["O", "2i", 0.2288, 0.4485, 0.617], ["O", "2i", 0.2746, 0.7312, 0.711], ["O", "2i", 0.3466, 0.2965, 0.9231], ["O", "2i", 0.4428, 0.1847, 0.7685], ["O", "2i", 0.4604, 0.6966, 0.5267], ["O", "2i", 0.4808, 0.4168, 0.1555], ["N", "2i", 0.1625, 0.8983, 0.1406], ["N", "2i", 0.2119, 0.035, 0.0931], ["N", "2i", 0.2644, 0.1012, 0.3745], ["N", "2i", 0.3392, 0.9714, 0.4044], ["H", "2i", 0.117, 0.8554, 0.2361], ["H", "2i", 0.1209, 0.0026, 0.6856], ["H", "2i", 0.1221, 0.5195, 0.6225], ["H", "2i", 0.1558, 0.3599, 0.6489], ["H", "2i", 0.3092, 0.9, 0.8446], ["H", "2i", 0.4229, 0.9257, 0.3354], ["H", "2i", 0.449, 0.4976, 0.898], ["H", "2i", 0.4161, 0.6433, 0.8116]], "relaxed_in": "r²SCAN+rVV10", "starting_structure": "a measured one from the Crystallography Open Database"}, "ground_state": {"method": "r²SCAN+rVV10", "program": "our DFT code", "energy_above_hull_meV_per_atom": 152, "magnetic_order": "none"}, "run_times": {"this_property": ["Our DFT code, r²SCAN+rVV10 single point with Bader charges (68 atoms, 60 k-points): 54 s on 16 vCPUs (AMD EPYC)."]}}